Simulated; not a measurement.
{"formula": "K2HfI2Br4", "space_group": "I4/mmm", "property": "effective masses", "method": {"name": "r²SCAN+rVV10 without spin–orbit coupling or phonons, as the bare bands' conductivity masses, averaged over each edge's carriers at 300 K", "program": "The DFT code and BoltzTraP2 26.3.1", "known_error": "In our tests against HSE06 with spin–orbit coupling, r²SCAN's mean masses were 8% off for the electrons of 12 semiconductors and 13% off for the holes of nine, which were mostly too light."}, "notes": ["A carrier's mass is the harmonic mean over directions.", "The distance to the next band is the least at one k-point, among the states within 0.1 eV of the edge.", "Spin–orbit coupling on its heavy atoms can change the masses markedly.", "Spin–orbit coupling splits a degenerate valence top, and can make the holes' density-of-states mass lighter.", "The remaining notes are on the crystal's structure and ground state.", "The gap of a halide in r²SCAN+rVV10 is typically 25 to 35% too narrow, by our tests.", "With spin–orbit coupling a gap in r²SCAN+rVV10 is usually too narrow, so it needn't be nearer the real one than the gap without."], "structure": {"cell": {"a": 7.452, "c": 11.371}, "sites": [["K", "4d", 0, 0.5, 0.25], ["Hf", "2a", 0, 0, 0], ["I", "4e", 0, 0, 0.252], ["Br", "8h", 0.2456, 0.2456, 0]], "relaxed_in": "r²SCAN+rVV10", "starting_structure": "a calculated one from the Alexandria database"}, "values": {"electron_mass_mₑ": 1.3, "electron_masses_by_direction_mₑ": {"in the ab plane": 2.1, "along c": 0.79}, "electron_density_of_states_mass_mₑ": 4.3, "effective_density_of_conduction_states_at_300_K_per_cm3": 2.2e+20, "conduction_bottom_at": "Γ", "distance_to_the_next_conduction_band_eV": 0.0, "hole_mass_mₑ": 1.3, "hole_masses_by_direction_mₑ": {"in the ab plane": 2.6, "along c": 0.61}, "hole_density_of_states_mass_mₑ": 3.1, "effective_density_of_valence_states_at_300_K_per_cm3": 1.4e+20, "valence_top_at": "Γ", "distance_to_the_next_valence_band_eV": 0.0}, "ground_state": {"method": "r²SCAN+rVV10", "program": "dft", "energy_above_hull_meV_per_atom": 26, "magnetic_order": "none"}, "notes_on_the_results": {"notes": ["Two bands meet at the conduction bottom, to within 5 meV.", "Two bands meet at the valence top, to within 5 meV."]}, "run_times": {"this_property": ["r²SCAN+rVV10 single point with band energies, 2 runs (9 atoms, 3×3×3 k-mesh): 8 s (bands at 12 k-points) and 10 s (bands at 27 k-points) on 4 vCPUs (Intel Xeon).", "r²SCAN+rVV10 single point with band energies, 4 runs (9 atoms, 3×3×3 k-mesh): from 17 s (bands at 146 k-points) to 34 s (bands at 320 k-points) on 16 vCPUs (Intel Xeon), summing to 91 s.", "BoltzTraP2, band interpolation and Boltzmann transport (9 atoms, 9 bands, 417 irreducible k-points): 13 s on 4 vCPUs (Intel Xeon).", "Together these used 26 vCPU-minutes."]}}